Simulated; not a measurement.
{"material": "amorphous Si₆₅H₃₅ at 2.146 g/cm³", "nominal_atomic_percent": {"H": 35.0, "Si": 65.0}, "how_its_cells_were_made": "Learned potentials (NEPs) cooled 6 melts of about 132 atoms (starting temperature 1800 to 2300 K) at 4.6 to 65 K/ps, at the stated density. Of several coolings of each, the amorphous one of lowest energy was annealed by the learned potential PET-MAD. The amorphous ones were 6 from NEP89. VASP, in r²SCAN+rVV10 without spin, then relaxed each glass's atoms at 0 K. Springs hindered gas molecules from forming while it was hot. The density is an input. So fast a quench leaves far more dangling bonds than a real film has, and the composition may really crystallise or unmix.", "cells": 6, "density": {"method": "It's an input.", "g_per_cm3": 2.15}, "pressure": {"method": "The static pressure at that density, in r²SCAN+rVV10 by our DFT code.", "known_error": "It was within 1.5 GPa of VASP's in 19 films. It depends on the quench, and isn't a prediction of a deposited film's stress.", "gpa": 5.4}, "thermal_conductivity": {"method": "Calculated by the harmonic theory of Allen and Feldman, in r²SCAN+rVV10 without spin, by our plane-wave PAW DFT code. That relaxed each cell's atoms again at its volume, to 0.003 eV/Å, and found its force constants by perturbation theory, at 500 eV and the k-point (¼, ¼, ¼). They were interpolated to 4×4×4 wavevectors, with the long-ranged forces of the Born charges. Those forces are left out in cells 3, 4 and 5, where the filled and empty levels at that k-point, which may be a defect's, lie within 0.5 eV, and the levels there are smeared by 0.05 eV. A mode's diffusivity sums its couplings to the others by the heat flux, and we gave that sum's delta function a Gaussian's standard deviation of 1.1 to 1.2 meV, which is four spacings of the lower half of the modes. The modes have Bose–Einstein statistics, and the structure is frozen at every temperature. Anharmonicity, the long free paths of sound waves, any electrons' heat and a film's interfaces are left out.", "known_error": "It failed its check, and can read far too low. For 17 films of silicon nitride, silicon and carbon at room temperature, it gave a median 0.7 of the measured value, and 0.4 to 1.0 for eight in ten. It told them apart no better than one constant does. Hydrogenated silicon came out at a third of the measured value, and a bulk diamond-like carbon at under a tenth. Three carbon films read 0.8 to 1.5 at room temperature, and 0.4 to 0.9 at 100 K.", "numerical_tests": "In tests on ten networks' cells, more k-points moved the value at 300 K by 1% or less, and the Born charges' forces by up to 3%. Twice the atoms raised silicon's by 11%. VASP's force constants, with our own sum, agreed within about 1% in one cell.", "cautions": ["Some of these results are doubtful; see the notes after them."], "at_300_k_w_per_m_k": 0.553, "its_standard_error_over_the_cells": 0.003, "by_cell_at_300_k_w_per_m_k": {"1": 0.542, "2": 0.559, "3": 0.553, "4": 0.559, "5": 0.544, "6": 0.561}, "thermal_diffusivity_at_300_k_mm2_per_s": 0.301, "by_temperature_w_per_m_k": {"100 K": 0.337, "150 K": 0.43, "200 K": 0.489, "250 K": 0.527, "300 K": 0.553, "400 K": 0.583, "500 K": 0.6, "600 K": 0.609}, "notes_on_the_results": {"cautions": ["In cells 4 and 6, halving or doubling the Gaussian changes the value at 100 K by 10 to 12%."]}}, "minimum_thermal_conductivity": {"method": "Cahill and Pohl's formula, for comparison, with the speeds of sound from Voigt's averages of VASP's r²SCAN+rVV10 elastic constants. For those a learned potential proposed how the ions follow a strain.", "known_error": "For 17 films, the value at 300 K was a median 0.75 of the measured one, and 0.55 to 1.5 for eight in ten. It told them apart no better than one constant does.", "longitudinal_and_transverse_speeds_km_per_s": [6.94, 3.85], "at_300_k_w_per_m_k": 1.1, "at_high_temperature_w_per_m_k": 1.4}, "thermodynamics": {"method": "Our harmonic sums over the same r²SCAN+rVV10 modes of our DFT code, at constant volume.", "known_error": "They weren't checked against measurements. They leave out anharmonicity, expansion, the glass transition and the configurational entropy.", "heat_capacity_j_per_g_k": {"100 K": 0.32, "150 K": 0.497, "200 K": 0.648, "250 K": 0.767, "300 K": 0.856, "400 K": 0.975, "500 K": 1.05, "600 K": 1.1}, "vibrational_entropy_at_300_k_j_per_k_and_mole_of_atoms": 15.5, "zero_point_energy_mev_per_atom": 113.0}, "vibrations": {"method": "Our sums over the same harmonic r²SCAN+rVV10 modes and Allen–Feldman diffusivities of our DFT code, with the cells pooled. A participation ratio is 1 where all atoms share a mode's energy equally.", "known_error": "They weren't checked against measurements. In four cells of various glasses, VASP's wavenumbers agreed within about 5 cm⁻¹ (root mean square). So small a cell describes the lowest band poorly, and overstates a localised mode's participation ratio.", "columns": ["per cent of the modes", "their mean diffusivity in mm²/s", "per cent of the conductivity at 300 K", "their mean participation ratio at Γ", "per cent of the infrared intensity at Γ, by the Born charges of cells 1, 2 and 6"], "by_wavenumber_per_cm": {"0 to 100": [4.9, 0.931, 23.6, 0.35, 0.3], "100 to 200": [19.1, 0.449, 42.8, 0.38, 1.5], "200 to 300": [7.9, 0.288, 10.5, 0.26, 1.3], "300 to 400": [9.6, 0.233, 9.2, 0.3, 1.8], "400 to 500": [16.5, 0.141, 8.3, 0.3, 3.9], "500 to 600": [13.9, 0.085, 3.6, 0.2, 12.8], "600 to 700": [8.8, 0.075, 1.6, 0.09, 27.8], "700 to 800": [4.3, 0.033, 0.3, 0.05, 10.3], "800 to 900": [2.0, 0.008, 0.0, 0.03, 6.1], "900 to 1000": [1.4, 0.005, 0.0, 0.03, 1.7], "1900 to 2000": [0.1, 0.0, 0.0, 0.01, 0.1], "2000 to 2100": [0.8, 0.002, 0.0, 0.01, 3.7], "2100 to 2200": [6.8, 0.005, 0.0, 0.02, 18.0], "2200 to 2300": [3.8, 0.004, 0.0, 0.02, 6.3]}}, "dielectric_response": {"method": "Perturbation theory in r²SCAN+rVV10 by our DFT code, on a shifted 2×2×2 mesh, with the ions' part from the harmonic modes at Γ. One soft mode can dominate that part in a cell, so these are medians over cells 1, 2 and 6.", "known_error": "These weren't checked against measurements, and defect levels in a quenched cell's gap can inflate them. In 16 cells the electronic constant was a median 7% above that of a method in VASP, and the static one 11%.", "electronic_dielectric_constant": 12.2, "static_dielectric_constant": 14.0, "mean_born_charges_e": {"H": -0.63, "Si": 0.34}}, "run_times": ["r²SCAN+rVV10 relaxation, perturbation theory with a field and Allen–Feldman sums in our DFT code, 3 runs (131 to 132 atoms): 1,764 to 1,825 s each on 16 vCPUs (AMD EPYC).", "r²SCAN+rVV10 relaxation, perturbation theory and Allen–Feldman sums in our DFT code, 3 runs (131 to 132 atoms): 1,629 to 1,868 s each on 16 vCPUs (AMD EPYC)."]}